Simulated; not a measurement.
{"formula": "C4H3FN2O2", "space_group": "P2_1/c", "property": "band gap", "method": {"name": "HSE06, without phonons or spin–orbit coupling, but for the values that name the coupling", "program": "dft", "known_error": "In our tests on crystals of molecules or rare-gas atoms, HSE06's gap was 2 to 4.6 eV narrower than our G₀W₀'s and 3.8 narrower than one measured band gap, though 0.3 above one edge of absorption."}, "notes": ["HSE06's band edges were sought on its k-mesh, at points where the ground state's bands lie at or near their edges, and where its own levels pointed to a narrower gap. So a place that symmetry doesn't fix is usually taken from those bands, and is only rough.", "Coordinates of k are in the reciprocal axes of the conventional cell."], "structure": {"cell": {"a": 4.853, "b": 14.868, "c": 6.427, "beta": 106.58}, "sites": [["C", "4e", 0.0944, 0.1823, 0.4029], ["C", "4e", 0.1088, 0.0266, 0.3113], ["C", "4e", 0.1739, 0.6904, 0.233], ["C", "4e", 0.3244, 0.6155, 0.3543], ["H", "4e", 0.2107, 0.2387, 0.4937], ["H", "4e", 0.2619, 0.0204, 0.901], ["H", "4e", 0.4335, 0.0918, 0.5286], ["O", "4e", 0.2328, 0.5463, 0.8252], ["O", "4e", 0.4265, 0.1183, 0.0249], ["N", "4e", 0.1656, 0.5373, 0.3216], ["N", "4e", 0.2294, 0.1012, 0.4264], ["F", "4e", 0.3143, 0.731, 0.7562]], "relaxed_in": "r²SCAN+rVV10", "starting_structure": "a measured one from the Crystallography Open Database"}, "values": {"band_gap_eV": 4.41, "gap_type": "indirect", "valence_top_at": "near k = (0.11, 0, 0.2)", "conduction_bottom_at": "zone-boundary point k = (0.5, 0, 0)", "least_direct_gap_eV": 4.47, "least_direct_gap_at": "near k = (0.45, 0, 0.2)", "band_gap_with_spin_orbit_eV": 4.41}, "ground_state": {"method": "r²SCAN+rVV10", "program": "dft", "energy_above_hull_meV_per_atom": 178, "band_gap_eV": 3.5, "magnetic_order": "none"}, "notes_on_the_results": {"notes": ["Spin–orbit coupling doesn't change the gap in r²SCAN on this structure, and so is taken not to change HSE06's.", "The remaining notes are on the crystal's structure and ground state.", "Its volume ends 8% smaller than in the measured structure from which it began. The calculation leaves out thermal and zero-point expansion."]}, "run_times": {"this_property": ["HSE06 single point with band energies (48 atoms, 12 k-points, bands at 8 k-points): 42 s on 16 vCPUs (Intel Xeon).", "r²SCAN single point (48 atoms, 20 k-points): 29 s on 4 vCPUs (Intel Xeon).", "r²SCAN single point (48 atoms, 96 k-points): 11 s on 16 vCPUs (AMD EPYC).", "r²SCAN single point with band energies, 3 runs (48 atoms, 20 k-points): from 7 s (bands at 21 k-points) to 13 s (bands at 10 k-points) on 16 vCPUs, summing to 33 s.", "r²SCAN+SOC single point with band energies (48 atoms, 20 k-points, with a search for the band edges over many further k-points): 15 s on 16 vCPUs (AMD EPYC).", "Together these used 29 vCPU-minutes.", "Of these, the runs added for a study of the band edges with spin–orbit coupling (methods run: r²SCAN, r²SCAN+SOC) used 18 vCPU-minutes.", "A calculation may also rest on runs that weren't added for it."]}}